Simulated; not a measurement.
{"formula": "Mn3CoIr12", "space_group": "P4/mmm", "property": "Mössbauer parameters", "of": {"nucleus": "193Ir"}, "method": {"name": "r²SCAN", "program": "dft", "known_error": "These runs use the DFT code's usual PAW data, as the ground state did."}, "notes": ["The hyperfine field rests on the calculated magnetic order, leaves out its orbital and dipolar parts, which can be as large, and isn't given as a value. It has hardly been tested at this nucleus, and may be several times off.", "Spin–orbit coupling is left out, which can move the gradients at and beside Ir. In our tests it moved some heavy elements' by next to nothing, and Bi's in Bi₂Se₃ by over half.", "The gradients are those of the magnetic state, whose order, uneven filling of the orbitals or slight distortion can give a site a gradient or an asymmetry that the structure's symmetry forbids.", "The remaining notes are on the crystal's structure and ground state.", "r²SCAN puts the magnetic metals Cr, Fe and Co too low in energy beside many of their compounds, so one that has been made can seem unstable, most of all where that element is among its competing phases.", "r²SCAN can give a metal moments that are too large, or that the real one lacks, and can choose the wrong order."], "caution": "Some of these results are doubtful; see the notes after them.", "structure": {"cell": {"a": 3.808, "c": 15.265}, "sites": [["Mn", "1a", 0, 0, 0], ["Mn", "2g", 0, 0, 0.2522], ["Co", "1b", 0, 0, 0.5], ["Ir", "1c", 0.5, 0.5, 0], ["Ir", "1d", 0.5, 0.5, 0.5], ["Ir", "2h", 0.5, 0.5, 0.2509], ["Ir", "4i", 0, 0.5, 0.1257], ["Ir", "4i", 0, 0.5, 0.377]], "relaxed_in": "r²SCAN", "starting_structure": "a calculated one from the Alexandria database"}, "values": {"sites": {"Ir1": {"isomer_shift_mm_per_s": 0.45, "quadrupole_splitting_mm_per_s": -0.96, "Vzz_1e21_V_per_m2": -6.23, "asymmetry": 0, "Vzz_axis": "along c", "contact_hyperfine_field_T": null}, "Ir2": {"isomer_shift_mm_per_s": 0.46, "quadrupole_splitting_mm_per_s": -1.12, "Vzz_1e21_V_per_m2": -7.29, "asymmetry": 0, "Vzz_axis": "along c", "contact_hyperfine_field_T": null}, "Ir3": {"isomer_shift_mm_per_s": 0.45, "quadrupole_splitting_mm_per_s": -1.06, "Vzz_1e21_V_per_m2": -6.88, "asymmetry": 0, "Vzz_axis": "along c", "contact_hyperfine_field_T": null}, "Ir4": {"isomer_shift_mm_per_s": 0.45, "quadrupole_splitting_mm_per_s": -0.37, "Vzz_1e21_V_per_m2": -2.29, "asymmetry": 0.49, "Vzz_axis": "at right angles to c", "contact_hyperfine_field_T": null}, "Ir5": {"isomer_shift_mm_per_s": 0.46, "quadrupole_splitting_mm_per_s": -1.0, "Vzz_1e21_V_per_m2": -6.46, "asymmetry": 0.22, "Vzz_axis": "at right angles to c", "contact_hyperfine_field_T": null}}, "mean_isomer_shift_mm_per_s": 0.45}, "ground_state": {"method": "r²SCAN", "program": "dft", "energy_above_hull_meV_per_atom": 30, "magnetic_order": "ferrimagnetic"}, "notes_on_the_results": {"notes": ["The parameters are for atoms at rest. Velocities are for the γ ray of 73 keV. The splitting has the sign of eQVzz, for the ground level's tabulated quadrupole moment Q of +751 mb (Stone, IAEA, INDC(NDS)-0833, 2021). A site's number counts its element's sites in the structure's order.", "At Ir1, a coarser mesh of k-points changes the quadrupole splitting by 0.06 mm/s.", "At Ir1 the calculation gives a contact hyperfine field of size 42.5 T.", "At Ir2 the calculation gives a contact hyperfine field of size 15.0 T.", "At Ir3 the calculation gives a contact hyperfine field of size 43.7 T.", "At Ir4, a coarser mesh of k-points changes the quadrupole splitting by 0.04 mm/s.", "At Ir4 the calculation gives a contact hyperfine field of size 3.2 T.", "At Ir5 the calculation gives a contact hyperfine field of size 18.1 T.", "By Löwdin's projections in the DFT code, Ir2's d orbitals hold 7.91 electrons, and dxy + dx²−y² − (dxz + dyz)/2 − dz² is +0.09, with z along the axis of Vzz; Ir3's d orbitals hold 7.95 electrons, and dxy + dx²−y² − (dxz + dyz)/2 − dz² is +0.09, with z along the axis of Vzz; Ir5's d orbitals hold 7.93 electrons, and dxy + dx²−y² − (dxz + dyz)/2 − dz² is +0.08, with z along the axis of Vzz. These counts move charge from anions to cations, so they compare only between sites with like neighbours, and to about 0.03 electron. A positive imbalance makes Vzz more positive, but uneven p orbitals, which aren't counted, often outweigh it.", "The isomer shift is against Ir metal, from the density at the nucleus by a straight line that is fitted to the measured shifts of 7 sites. So few sites make the known error itself unsure, and five of them are complex ions, which we calculated in salts of our own choice."]}, "run_times": {"this_property": ["r²SCAN single point with electric field gradients (16 atoms, 864 k-points, spin-polarised): 58 s on 16 vCPUs (Intel Xeon).", "r²SCAN single point with electric field gradients on a coarser k-mesh as a check (16 atoms, 392 k-points, spin-polarised): 3.0 min on 4 vCPUs (Intel Xeon).", "r²SCAN single point (16 atoms, 972 k-points, spin-polarised): 2.3 min on 16 vCPUs (Intel Xeon).", "Together these used 64 vCPU-minutes."]}}